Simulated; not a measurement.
{"formula": "Cd", "space_group": "P6_3/mmc", "property": "relaxed structure and ground state", "method": {"name": "vdW-DF3-opt2", "program": "VASP 6.6.1", "in_general": "The crystal is relaxed with density functional theory in VASP, a plane-wave PAW code, using vdW-DF3-opt2, a nonlocal van der Waals functional, with spin. DFT starts from a learned potential's guess (PET-MAD or PET-OMat) where that lies near the starting structure, and from the starting structure too where the guess goes far. A few collinear magnetic orders are tried wherever a moment survives, and the relaxation keeps the starting symmetry unless such an order lowers it. All this is at 0 K, for perfectly ordered crystals, without zero-point energy, spin–orbit coupling or a Hubbard U. VASP gives the energies, forces and stresses, and our own optimiser moves the atoms and the cell, with the stress corrected for the finite cutoff."}, "values": {"volume_Å3_per_atom": 21.78, "density_g_per_cm3": 8.57, "formation_energy_eV_per_atom": 0.0, "band_gap_eV": 0.0, "magnetic_order": "none"}, "structure": {"cell": {"a": 2.97, "c": 5.702}, "sites": [["Cd", "2c", "1/3", "2/3", 0.25]], "relaxed_in": "vdW-DF3-opt2", "starting_structure": "a measured one from the Crystallography Open Database", "before_relaxation": {"space_group": "P6_3/mmc", "cell": {"a": 2.979, "c": 5.618}, "sites": [["Cd", "2c", "1/3", "2/3", 0.25]]}}, "measured": ["Measured at an unlisted temperature: a = 2.979 Å and c = 5.618 Å (Wyckoff, Crystal Structures, volume 1, 1963; COD 9008490). The relaxed volume is 0.9% larger."], "notes_on_the_results": {"notes": ["Relaxed Cd: space group P6_3/mmc, 2 atoms in the primitive cell, 21.78 Å³ per atom, 8.57 g/cm³", "Neighbours: Cd has 12 Cd (6 at 2.97 and 6 at 3.33 Å) [anticuboctahedron].", "Formation energy: 0.000 eV per atom, from hcp Cd (space group P6_3/mmc).", "Magnetism: no moments. No lower state came from starting with parallel spins.", "Band gap (vdW-DF3-opt2): none, so it is a metal. The density of states at the Fermi level, averaged over about 0.1 eV, is 0.24 per eV per atom."]}, "run_times": {"this_calculation": ["VASP, vdW-DF3-opt2 single point, 3 runs (2 atoms, light settings): from 11 s (1,183 k-points) to 18 s (1,183 k-points, spin-polarised) on 16 vCPUs, summing to 42 s.", "The learned potential PET-OMat, finite-difference Hessian to precondition DFT's relaxation, 3 runs (2 atoms): 7 to 8 s each on 4 vCPUs (Intel Xeon), summing to 23 s.", "VASP, vdW-DF3-opt2 relaxation, 3 runs (2 atoms): from 82 s (1,352 k-points, 5 steps) to 5.7 min (1,372 k-points, 7 steps) on 16 vCPUs, summing to 8.8 min.", "VASP, vdW-DF3-opt2 single point with band energies (2 atoms, 1,183 k-points, bands at 196 k-points): 30 s on 16 vCPUs (AMD EPYC).", "Together these used 2.7 vCPU-hours."]}}